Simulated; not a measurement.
{"formula": "CsKTcF6", "space_group": "P-31c", "property": "band gap", "method": {"name": "HSE06, without phonons or spin–orbit coupling", "program": "dft", "known_error": "In our one test on a magnet of a 4d or 5d metal HSE06's gap was about 2 eV wider than the measured one, and in 44 magnetic insulators of 3d metals it missed by 0.7 eV on average."}, "notes": ["The least direct gap is taken within one spin.", "Excitations within a partly filled d shell can absorb light far below this gap.", "The remaining notes are on the crystal's structure and ground state.", "r²SCAN can choose the wrong magnetic order, or give one to a crystal that really has none."], "caution": "The crystal's structure or ground state is in some doubt; see the notes after the results.", "structure": {"cell": {"a": 6.364, "c": 11.454}, "sites": [["Cs", "2b", 0, 0, 0], ["K", "2c", "1/3", "2/3", 0.25], ["Tc", "2d", "2/3", "1/3", 0.25], ["F", "12i", 0.0792, 0.4168, 0.6539]], "relaxed_in": "r²SCAN", "starting_structure": "a calculated one from the Alexandria database"}, "values": {"band_gap_eV": 4.54, "gap_type": "between opposite spins", "valence_top_at": "Γ", "conduction_bottom_at": "Γ", "least_direct_gap_eV": 5.93, "least_direct_gap_at": "M"}, "ground_state": {"method": "r²SCAN", "program": "dft", "energy_above_hull_meV_per_atom": 42, "band_gap_eV": 2.92, "magnetic_order": "ferromagnetic", "kind_of_order_is_decided_in_this_method": false}, "notes_on_the_results": {"notes": ["The valence top is in the majority spin, and the conduction bottom in the other.", "The remaining notes are on the crystal's structure and ground state.", "The magnetic order is undecided, since the lowest states are too close to rank with confidence."]}, "run_times": {"this_property": ["HSE06 single point with band energies (18 atoms, 32 k-points, bands at 1 k-point, spin-polarised): 29 s on 16 vCPUs (Intel Xeon)."]}}